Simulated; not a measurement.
{"series": "direct exchange between the top two layers, as the cover changes (dopant: C; crystal: Si; face: (001)-2×1; strain: strained by −3.0% in its plane)", "what_changes": "the cover", "about": "These values are gathered from the members' own records, and the series may have further members that aren't given here. A pair of members is compared in the methods that have both. The methods disagree on it if two put it in opposite orders, each by more than any stated margin, and it's otherwise too close to tell if one is within that margin. Signs are counted likewise. A percentage is null where the mean size is within the margin. Agreement between methods doesn't show that they're right.", "quantities": [{"quantity": "the barrier from the lowest earlier minimum on the surface to the saddle, in eV", "methods_and_checks": [{"for": ["Cl", "none"], "about": "Plane-wave PAW DFT on slabs in the DFT code, with no zero-point terms. A learned potential proposed the structures, r²SCAN+rVV10 converged them, and any other method is a single point on those. This sort of step hasn't been checked against measurements. Where 17 of our saddles' energies from the gas were set against experiments, mostly for small molecules on silicon and metals, r²SCAN+rVV10 was off by 0.38 eV on average (70% of their mean size), and too low in 16. On the same structures the error was 0.30 eV (55%) in rev-vdW-DF2, 0.28 eV (51%) in RPBE. RPBE has no dispersion term, so can put a state that dispersion binds, as it does a large adsorbed molecule, far too high. The methods' agreement is therefore also counted without it."}, {"for": ["H"], "about": "Plane-wave PAW DFT on slabs in the DFT code, with no zero-point terms. A learned potential proposed the structures, r²SCAN+rVV10 converged them, and any other method is a single point on those. This sort of step hasn't been checked against measurements. Where 17 of our saddles' energies from the gas were set against experiments, mostly for small molecules on silicon and metals, r²SCAN+rVV10 was off by 0.38 eV on average (70% of their mean size), and too low in 16. On the same structures the error was 0.30 eV (55%) in rev-vdW-DF2, 0.28 eV (51%) in RPBE. RPBE has no dispersion term, so can put a state that dispersion binds, as it does a large adsorbed molecule, far too high. The methods' agreement is therefore also counted without it. A value “on a cluster” is a hybrid's on the slab, corrected to the named method on a cluster that is cut from it, and so isn't independent of that hybrid's."}], "members": [{"member": "Cl", "r²SCAN+rVV10": 3.7, "HSE06-D3(BJ)": 3.85, "rev-vdW-DF2": 3.45, "RPBE": 3.57}, {"member": "H", "r²SCAN+rVV10": 3.26, "HSE06-D3(BJ)": 3.23, "rev-vdW-DF2": 3.02, "RPBE": 3.03, "ωB97M-V on a cluster": 3.4}, {"member": "none", "note": "Its own record lists a doubt. In one of its states a bare dimer is flat, and the methods disagree on what that costs.", "r²SCAN+rVV10": 2.68, "HSE06-D3(BJ)": 2.89, "rev-vdW-DF2": 2.64, "RPBE": 2.74}], "agreement": {"margin": 0.03, "all methods but RPBE and ωB97M-V on a cluster": {"on_each_member's_sign": {"agree": 3, "disagree": 0}, "on_each_pair's_order": {"agree": 3, "disagree": 0}}, "all methods": {"on_each_member's_sign": {"agree": 3, "disagree": 0}, "on_each_pair's_order": {"agree": 3, "disagree": 0}}, "HSE06-D3(BJ) against r²SCAN+rVV10": {"on_each_member's_sign": {"agree": 3, "disagree": 0}, "on_each_pair's_order": {"agree": 3, "disagree": 0}, "mean_difference": 0.11, "mean_absolute_difference_as_percent_of_the_mean_size": 4.0, "mean_absolute_difference_in_changes_between_members_as_percent_of_their_mean_size": 23.5}, "rev-vdW-DF2 against r²SCAN+rVV10": {"on_each_member's_sign": {"agree": 3, "disagree": 0}, "on_each_pair's_order": {"agree": 3, "disagree": 0}, "mean_difference": -0.177, "mean_absolute_difference_as_percent_of_the_mean_size": 5.5, "mean_absolute_difference_in_changes_between_members_as_percent_of_their_mean_size": 20.6}, "RPBE against r²SCAN+rVV10": {"on_each_member's_sign": {"agree": 3, "disagree": 0}, "on_each_pair's_order": {"agree": 3, "disagree": 0}, "mean_difference": -0.1, "mean_absolute_difference_as_percent_of_the_mean_size": 4.4, "mean_absolute_difference_in_changes_between_members_as_percent_of_their_mean_size": 28.4}}}, {"quantity": "the largest rise on the whole way from the reactants to the products, any desorption included, in eV", "methods_and_checks": [{"for": ["Cl", "none"], "about": "Plane-wave PAW DFT on slabs in the DFT code, with no zero-point terms. A learned potential proposed the structures, r²SCAN+rVV10 converged them, and any other method is a single point on those. This sort of step hasn't been checked against measurements. Where 17 of our saddles' energies from the gas were set against experiments, mostly for small molecules on silicon and metals, r²SCAN+rVV10 was off by 0.38 eV on average (70% of their mean size), and too low in 16. On the same structures the error was 0.30 eV (55%) in rev-vdW-DF2, 0.28 eV (51%) in RPBE. RPBE has no dispersion term, so can put a state that dispersion binds, as it does a large adsorbed molecule, far too high. The methods' agreement is therefore also counted without it."}, {"for": ["H"], "about": "Plane-wave PAW DFT on slabs in the DFT code, with no zero-point terms. A learned potential proposed the structures, r²SCAN+rVV10 converged them, and any other method is a single point on those. This sort of step hasn't been checked against measurements. Where 17 of our saddles' energies from the gas were set against experiments, mostly for small molecules on silicon and metals, r²SCAN+rVV10 was off by 0.38 eV on average (70% of their mean size), and too low in 16. On the same structures the error was 0.30 eV (55%) in rev-vdW-DF2, 0.28 eV (51%) in RPBE. RPBE has no dispersion term, so can put a state that dispersion binds, as it does a large adsorbed molecule, far too high. The methods' agreement is therefore also counted without it. A value “on a cluster” is a hybrid's on the slab, corrected to the named method on a cluster that is cut from it, and so isn't independent of that hybrid's."}], "members": [{"member": "Cl", "r²SCAN+rVV10": 3.7, "HSE06-D3(BJ)": 3.85, "rev-vdW-DF2": 3.45, "RPBE": 3.57}, {"member": "H", "r²SCAN+rVV10": 3.26, "HSE06-D3(BJ)": 3.23, "rev-vdW-DF2": 3.02, "RPBE": 3.03, "ωB97M-V on a cluster": 3.4}, {"member": "none", "note": "Its own record lists a doubt. In one of its states a bare dimer is flat, and the methods disagree on what that costs.", "r²SCAN+rVV10": 2.68, "HSE06-D3(BJ)": 2.89, "rev-vdW-DF2": 2.64, "RPBE": 2.74}], "agreement": {"margin": 0.03, "all methods but RPBE and ωB97M-V on a cluster": {"on_each_member's_sign": {"agree": 3, "disagree": 0}, "on_each_pair's_order": {"agree": 3, "disagree": 0}}, "all methods": {"on_each_member's_sign": {"agree": 3, "disagree": 0}, "on_each_pair's_order": {"agree": 3, "disagree": 0}}, "HSE06-D3(BJ) against r²SCAN+rVV10": {"on_each_member's_sign": {"agree": 3, "disagree": 0}, "on_each_pair's_order": {"agree": 3, "disagree": 0}, "mean_difference": 0.11, "mean_absolute_difference_as_percent_of_the_mean_size": 4.0, "mean_absolute_difference_in_changes_between_members_as_percent_of_their_mean_size": 23.5}, "rev-vdW-DF2 against r²SCAN+rVV10": {"on_each_member's_sign": {"agree": 3, "disagree": 0}, "on_each_pair's_order": {"agree": 3, "disagree": 0}, "mean_difference": -0.177, "mean_absolute_difference_as_percent_of_the_mean_size": 5.5, "mean_absolute_difference_in_changes_between_members_as_percent_of_their_mean_size": 20.6}, "RPBE against r²SCAN+rVV10": {"on_each_member's_sign": {"agree": 3, "disagree": 0}, "on_each_pair's_order": {"agree": 3, "disagree": 0}, "mean_difference": -0.1, "mean_absolute_difference_as_percent_of_the_mean_size": 4.4, "mean_absolute_difference_in_changes_between_members_as_percent_of_their_mean_size": 28.4}}}, {"quantity": "the reaction energy, in eV", "methods_and_checks": [{"for": ["Cl", "none"], "about": "Plane-wave PAW DFT on slabs in the DFT code, with no zero-point terms. A learned potential proposed the structures, r²SCAN+rVV10 converged them, and any other method is a single point on those. This sort of step hasn't been checked against measurements. Where 17 of our saddles' energies from the gas were set against experiments, mostly for small molecules on silicon and metals, r²SCAN+rVV10 was off by 0.38 eV on average (70% of their mean size), and too low in 16. On the same structures the error was 0.30 eV (55%) in rev-vdW-DF2, 0.28 eV (51%) in RPBE. RPBE has no dispersion term, so can put a state that dispersion binds, as it does a large adsorbed molecule, far too high. The methods' agreement is therefore also counted without it."}, {"for": ["H"], "about": "Plane-wave PAW DFT on slabs in the DFT code, with no zero-point terms. A learned potential proposed the structures, r²SCAN+rVV10 converged them, and any other method is a single point on those. This sort of step hasn't been checked against measurements. Where 17 of our saddles' energies from the gas were set against experiments, mostly for small molecules on silicon and metals, r²SCAN+rVV10 was off by 0.38 eV on average (70% of their mean size), and too low in 16. On the same structures the error was 0.30 eV (55%) in rev-vdW-DF2, 0.28 eV (51%) in RPBE. RPBE has no dispersion term, so can put a state that dispersion binds, as it does a large adsorbed molecule, far too high. The methods' agreement is therefore also counted without it. A value “on a cluster” is a hybrid's on the slab, corrected to the named method on a cluster that is cut from it, and so isn't independent of that hybrid's."}], "members": [{"member": "Cl", "r²SCAN+rVV10": 1.53, "HSE06-D3(BJ)": 1.49, "rev-vdW-DF2": 1.41, "RPBE": 1.38}, {"member": "H", "r²SCAN+rVV10": -0.19, "HSE06-D3(BJ)": -0.24, "rev-vdW-DF2": -0.14, "RPBE": -0.22, "ωB97M-V on a cluster": -0.12}, {"member": "none", "note": "Its own record lists a doubt. In one of its states a bare dimer is flat, and the methods disagree on what that costs.", "r²SCAN+rVV10": -0.3, "HSE06-D3(BJ)": -0.31, "rev-vdW-DF2": -0.17, "RPBE": -0.19}], "agreement": {"margin": 0.03, "all methods but RPBE and ωB97M-V on a cluster": {"on_each_member's_sign": {"agree": 3, "disagree": 0}, "on_each_pair's_order": {"agree": 2, "disagree": 0, "too_close_to_tell": 1}}, "all methods": {"on_each_member's_sign": {"agree": 3, "disagree": 0}, "on_each_pair's_order": {"agree": 2, "disagree": 0, "too_close_to_tell": 1}}, "HSE06-D3(BJ) against r²SCAN+rVV10": {"on_each_member's_sign": {"agree": 3, "disagree": 0}, "on_each_pair's_order": {"agree": 3, "disagree": 0}, "mean_difference": -0.0333, "mean_absolute_difference_as_percent_of_the_mean_size": 5.0, "mean_absolute_difference_in_changes_between_members_as_percent_of_their_mean_size": 2.2}, "rev-vdW-DF2 against r²SCAN+rVV10": {"on_each_member's_sign": {"agree": 3, "disagree": 0}, "on_each_pair's_order": {"agree": 2, "disagree": 0, "too_close_to_tell": 1}, "mean_difference": 0.02, "mean_absolute_difference_as_percent_of_the_mean_size": 14.9, "mean_absolute_difference_in_changes_between_members_as_percent_of_their_mean_size": 13.7}, "RPBE against r²SCAN+rVV10": {"on_each_member's_sign": {"agree": 3, "disagree": 0}, "on_each_pair's_order": {"agree": 2, "disagree": 0, "too_close_to_tell": 1}, "mean_difference": -0.0233, "mean_absolute_difference_as_percent_of_the_mean_size": 14.4, "mean_absolute_difference_in_changes_between_members_as_percent_of_their_mean_size": 14.2}}}]}